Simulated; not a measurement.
{"formula": "W2Cr", "space_group": "Cmcm", "property": "optical response and colour of a metal", "method": {"name": "r²SCAN", "program": "dft", "known_error": "In our tests on 21 metals, its reflectance near 633 nm missed the measured one by 4 percentage points in the median, but by 19 to 28 in copper, TiN and AuAl₂, and in an earlier test by 38 in VN."}, "notes": ["The spectrum is that of independent particles, without local fields or spin–orbit coupling. The free electrons' damping isn't calculated, but taken as 0.1 eV. The transitions between bands are smeared by 0.1 eV, and their lifetimes, which would smooth peaks and dips, are left out.", "A reflectance is a flat surface's at normal incidence, and the colour is that of its mirror reflection in daylight. They and ε are means over polarisations. The film is free-standing and has that mean ε, and the sunlight is AM1.5G. The sphere is far smaller than the wavelength, and a value for a range is a mean over photon energy.", "The lowest plasmon is taken as the first energy at which ε₁ rises through zero with an ε₂ under 2, or under 5 if that zero is sharp.", "The remaining notes are on the crystal's structure and ground state.", "r²SCAN puts the magnetic metals Cr, Fe and Co too low in energy beside many of their compounds, so one that has been made can seem unstable, most of all where that element is among its competing phases."], "values": {"unscreened_plasma_energy_of_free_electrons_eV": 5.91, "least_unscreened_plasma_energy_over_polarisations_eV": 5.66, "polarisation_of_plasmon_and_onset": "none, as they are those of the mean ε", "lowest_plasmon_eV": null, "interband_onset_eV": null, "reflectance_percent": {"450 nm": 58, "550 nm": 57, "633 nm": 58, "650 nm": 58}, "permittivity_at_633_nm": {"ε1": 3.2, "ε2": 28}, "interband_ε2": {"0.5 eV": 68, "0.75 eV": 48, "1 eV": 36, "1.25 eV": 32, "1.5 eV": 34, "2 eV": 28, "3 eV": 22, "5 eV": 22}, "colour_CIELAB": {"L*": 80, "a*": 0, "b*": 0, "C*": 0}, "sunlight_absorbed_by_an_opaque_piece_percent": 37, "daylight_through_a_10_nm_film_percent": 15, "width_of_hyperbolic_range_eV": 0.0, "absorption_of_a_small_sphere_in_water_um2_per_um3": {"400 to 700 nm": 9.7, "700 to 1350 nm": 4.1}, "mean_interband_ε2_from_800_to_2500_nm": 42}, "structure": {"cell": {"a": 3.076, "b": 12.966, "c": 4.358}, "sites": [["W", "4c", 0, 0.0788, 0.25], ["W", "4c", 0, 0.7517, 0.25], ["Cr", "4c", 0, 0.4183, 0.25]], "relaxed_in": "r²SCAN", "starting_structure": "a calculated one from the Alexandria database"}, "ground_state": {"method": "r²SCAN", "program": "dft", "energy_above_hull_meV_per_atom": 144, "magnetic_order": "none"}, "notes_on_the_results": {"notes": ["The free electrons' plasma energy is 5.91 eV (6.0 along a, 6.0 along b and 5.7 along c). The mean ε₁ first rises through zero at 1.32 eV, but with an ε₂ of 34 that is too damped to count as a plasmon. The mean ε has no plasmon up to 24 eV.", "Up to 8 eV, the mean ε₂ of the transitions between bands has a local peak of 22 at 4.9 eV. It is already over 1 at 0.3 eV, the lowest energy that is looked at, so no onset is given.", "The absorption of a small sphere of it in water has no strong, clear peak between 0.5 and 5 eV, but rises to 24 μm² per μm³ by 5 eV. The sphere's plasmon needs ε₁ near −3.5 and a small ε₂.", "From 3.05 eV to 3.86 eV, ε₁ is negative for one polarisation and positive for another, and that is the widest of several such stretches. But to count as hyperbolic it has to be larger in size than ε₂ in both, and no such range is 0.05 eV wide. Within that stretch it comes nearest at 3.47 eV, where ε is −1.2 + 20i along a, 2.4 + 20i along b and −2.3 + 18i along c."]}, "run_times": {"this_property": ["r²SCAN single point with independent-particle optics (6 atoms, 750 k-points, 104 bands, k·p interpolation between the k-points): 2.4 min on 4 vCPUs (AMD EPYC)."]}}